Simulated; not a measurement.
{"formula": "BaSrAg2Te2F2", "space_group": "P4mm", "property": "point defect", "of": {"defect": "Ag vacancy"}, "method": {"name": "HSE06 supercell at one k-point, with the atoms held where r²SCAN left them after a search in PBEsol, and corrected for its size", "program": "VASP 6.6.1, with our DFT code for the band gap and the permittivities, and pydefect 0.10.1 for the correction"}, "notes": ["Charges from +1 to −1 were calculated, in a supercell of 48 atoms whose images lie 9.9 Å apart. There, at one mean-value k-point, away from Γ, VASP relaxed seven defect structures with PBEsol, and then, with r²SCAN, the best at each charge that the defect held. A relaxation stops, often at its first step in the second functional, once it is predicted to gain under 4 meV more in the first or 8 meV in the second, and that gain is counted. One that runs out of steps may have up to 50 meV left. The size correction (after Kumagai and Oba) uses a static permittivity of 13.2 to 13.9 by axis.", "A shallow level's depth isn't the hybrid's own, since the model takes its mass and permittivity from the study in r²SCAN.", "The remaining notes are on the crystal's structure and ground state.", "r²SCAN puts Cu's and Ag's filled d levels too high, so such a compound's gap is typically 0.6 to 1.1 eV too narrow, and can close.", "With spin–orbit coupling a gap in r²SCAN is usually too narrow, so it needn't be nearer the real one than the gap without."], "caution": "Some of these results are doubtful; see the notes after them.", "structure": {"cell": {"a": 4.439, "c": 9.715}, "sites": [["Ag", "2c", 0.5, 0, 0], ["Ba", "1a", 0, 0, 0.3634], ["Sr", "1b", 0.5, 0.5, 0.6436], ["Te", "1a", 0, 0, 0.8091], ["Te", "1b", 0.5, 0.5, 0.1925], ["F", "2c", 0.5, 0, 0.5159]], "relaxed_in": "r²SCAN", "starting_structure": "a calculated one from the Open Quantum Materials Database"}, "values": {"host_band_gap_eV": 2.29, "stable_charges": [0, -1], "transition_levels": [{"charges": "0/-1", "above_valence_band_eV": 0.07, "below_conduction_band_eV": 2.22, "kind": "shallow acceptor"}]}, "ground_state": {"method": "r²SCAN", "program": "our DFT code", "energy_above_hull_meV_per_atom": 7, "magnetic_order": "none"}, "notes_on_the_results": {"notes": ["VASP then ran HSE06 on two of the defect's structures and on the perfect cell, with the atoms held. Those are the states that were stable in r²SCAN or might become so, and the hybrid hasn't tested any other charge. The valence-band top is the perfect cell's highest level, moved by r²SCAN's step from its k-point to the true top, and the gap of 2.3 eV is HSE06's by our DFT code. These values leave out spin–orbit coupling, which narrows the ground state's gap by 0.20 eV.", "As the Fermi level rises through the gap, the defect's charge goes from 0 to −1. (0/−1) is shallow: no deeper state of its hole was found, and a hydrogen-like model with a calculated band mass of 0.88 free-electron masses binds it by roughly 0.066 eV. No positive state was found to be stable in the gap.", "Counting from the valence-band top, the study from r²SCAN's energies, in the same gap, has (0/−1) shallow, about 0.066 eV from the valence-band top by a hydrogen-like model.", "At a charge of −1, its 4 nearest Te (at first 2.90 Å away) move about 0.05 Å inwards, and its 4 nearest Ag (at first 3.14 Å away) move about 0.05 Å inwards.", "In HSE06 some of the charge is in a band at a charge of 0, so that state is left out.", "These further numbers aren't settled. A state at a charge of 0 isn't counted, since some of the charge is in a band. If it is counted, then by HSE06's own states, at 0 and −1, (0/−1) lies 0.19 eV above the valence-band top. The energy of so spread a hole depends on the cell. At its one k-point, the perfect crystal's highest filled level lies 0.11 eV below the valence-band top, and the hole gains up to 0.11 eV by exchange with itself."], "on_the_method": {"known_error": "This sort of defect wasn't checked systematically, but donors' levels deeper than 0.1 eV were 0.3 eV from measured ones on average, and anion vacancies' 0.5 eV."}}, "run_times": {"this_property": ["Our DFT code, r²SCAN single point (8 atoms, 75 k-points): 8 s on 4 vCPUs (AMD EPYC).", "Our DFT code, HSE06 single point with band energies (8 atoms, 75 k-points, bands at 1 k-point): 39 s on 16 vCPUs (AMD EPYC).", "Our DFT code, r²SCAN single point with band energies (8 atoms, 147 k-points, bands at 4 k-points): 11 s on 4 vCPUs (AMD EPYC).", "Our DFT code, r²SCAN DFPT Γ-point phonons, permittivity and Born charges with their ground state (8 atoms, 72 k-points, 200-point k-mesh for the density and further k-points of its own for the field's response): 34 s on 16 vCPUs (AMD EPYC).", "pydefect, finite-size charge corrections, 8 runs: 2 to 3 s each on 4 vCPUs, summing to 17 s.", "Its runs, timed or not, include those on the perfect crystal, and the semilocal search for the defect's structures."]}}